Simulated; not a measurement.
{"formula": "W2NCl8", "space_group": "P-1", "property": "a calculation that gave no result", "of": {"calculation": "the phonons' Boltzmann equation", "settings": {"functional": "r2SCAN+U", "temperature": 300, "grain": 100}}, "method": {"name": "the phonons' Boltzmann equation, for the crystal as relaxed in r²SCAN+U+rVV10 (U = 3 eV on W)", "program": "dft"}, "notes": ["The remaining notes are on the crystal's structure and ground state.", "r²SCAN+U+rVV10 can choose the wrong magnetic order, or give one to a crystal that really has none."], "caution": "The crystal's structure or ground state is in some doubt; see the notes after the results.", "structure": {"cell": {"a": 6.237, "b": 6.308, "c": 6.953, "alpha": 89.76, "beta": 98.73, "gamma": 97.11}, "sites": [["W", "2i", 0.0528, 0.904, 0.7678], ["N", "1a", 0, 0, 0], ["Cl", "2i", 0.1128, 0.8036, 0.4129], ["Cl", "2i", 0.218, 0.6142, 0.8758], ["Cl", "2i", 0.2803, 0.2954, 0.3115], ["Cl", "2i", 0.3791, 0.1144, 0.7767]], "relaxed_in": "r²SCAN+U+rVV10 (U = 3 eV on W)", "starting_structure": "a calculated one from the Materials Project"}, "ground_state": {"method": "r²SCAN+U+rVV10", "program": "dft", "energy_above_hull_meV_per_atom": 40, "magnetic_order": "ferromagnetic", "kind_of_order_is_decided_in_this_method": false}, "notes_on_the_results": {"notes": ["The conductivity isn't settled, since in 13 of the 71 pairs of displaced supercells the electrons settled with other magnetic moments than the crystal's at rest.", "The remaining notes are on the crystal's structure and ground state.", "The magnetic order is undecided, since the lowest states are too close to rank with confidence.", "Where a spin is spread over several atoms, as here, the gap in r²SCAN+U+rVV10 was mostly from a tenth to nearly all of HSE06's in our tests."]}, "run_times": {"this_calculation": ["Drawing of randomly displaced supercells: 2 s on 4 vCPUs (AMD EPYC).", "r²SCAN+U+rVV10 single point, 146 runs (spin-polarised): from 10 s (33 atoms, 2×2×2 k-mesh) to 71 s (44 atoms, 9 k-points) on 16 vCPUs, summing to 61 min.", "Together these used 16 vCPU-hours."]}}